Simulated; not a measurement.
{"formula": "HoB12", "space_group": "Fm-3m", "property": "orbital make-up of the electronic states", "method": {"name": "r²SCAN, with Löwdin's projections of the states", "program": "our DFT code", "known_error": "In our tests on 61 crystals, our DFT code and VASP agreed within 0.05 eV on a centre and 1 point on a share nine times in ten, but another choice of orbitals often changes a share by 10 to 60% of itself, and typically moves a centre by 0.1 eV, or by 0.3 for an early metal's d and 0.7 for a metal's p."}, "notes": ["Our DFT code projects the states on free atoms' orbitals, made orthogonal by Löwdin's method, and our own script averages over energy, so counts and shares are approximate.", "A shell's centre is the mean energy of the middle 80% of its filled states, over all its element's atoms, and its marks are the means around their 10% and 90% points. Its count includes its share of the bonds, so a formally empty shell has one too.", "Energies are from the Fermi level, and states are counted down to −17 eV. A shell may have gaps between its marks, so its centre is a mean and needn't be a level. Weight in a distant band can pull a mark far out, and the centre too.", "Densities of states are of both spins, and are converged to about 5%, except beside narrow peaks and in dips. Those at the Fermi level are averaged over about 0.1 eV, so beside a steep edge they take in its tail.", "The rest of the states lies in shells that aren't named, such as most elements' outer s, or in no orbital, as between the atoms. Most metals' empty p shells aren't projected on, so their neighbours' counts and shares take in part of that weight.", "The d shell of Ho is wide enough to take in part of the neighbours' states, so its weight in the filled states and at the Fermi level can be too high.", "The remaining notes are on the crystal's structure and ground state.", "Ho is calculated as trivalent, with its 4f electrons held in the core, so their moment and levels are left out. Its PAW file is pslibrary's, regenerated with an added f projector that was set by agreement with VASP."], "structure": {"cell": {"a": 7.475}, "sites": [["Ho", "4a", 0, 0, 0], ["B", "48i", 0.5, 0.169, 0.169]], "relaxed_in": "r²SCAN", "starting_structure": "a calculated one from the Materials Project"}, "values": {"filled_shells": {"Ho 5d": {"electrons_per_atom": 1.9, "centre_eV": -4.7, "lower_mark_eV": -10.9, "upper_mark_eV": -1.1}, "B 2p": {"electrons_per_atom": 2.3, "centre_eV": -5.15, "lower_mark_eV": -11.0, "upper_mark_eV": -1.8}}, "states_at_the_fermi_level_per_eV_per_atom": 0.073, "mean_states_per_eV_per_atom_in_ranges_from_the_fermi_level": {"−1.5 to 0 eV": 0.098, "−0.3 to 0 eV": 0.07, "0 to 0.3 eV": 0.077, "0 to 1.5 eV": 0.093}, "shares_at_the_fermi_level_percent": {"B 2p": 74, "Ho 5d": 22, "the rest": 4}, "states_at_the_fermi_level_per_eV_per_atom_of_its_element": {"Ho 5d": 0.21, "B 2p": 0.058}}, "ground_state": {"method": "r²SCAN", "program": "our DFT code", "energy_above_hull_meV_per_atom": 0, "magnetic_order_without_4f_moments": "none"}, "notes_on_the_results": {"notes": ["Within 1.5 eV of the Fermi level the density of states, per eV and atom and averaged over about 0.1 eV, is highest (0.23) at the lower end of that range. Within 1.5 eV of the Fermi level it is lowest (0.050) at −0.85 eV."]}, "run_times": {"this_property": ["Our DFT code, r²SCAN single point with density of states (13 atoms, 8×8×8 k-mesh, 15×15×15 k-mesh for the density of states): 11 s on 4 vCPUs (AMD EPYC)."]}}